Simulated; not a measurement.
{"formula": "BeTe", "space_group": "P6_3mc", "property": "point defect", "of": {"defect": "Al on Be's site"}, "method": {"name": "HSE06 supercell at one k-point, with the atoms held where r²SCAN left them after a search in PBEsol, and corrected for its size", "program": "VASP 6.6.1, with our DFT code for the band gap and the permittivities, and pydefect 0.10.1 for the correction"}, "notes": ["Charges from +1 to −1 were calculated, in a supercell of 48 atoms whose images lie 10.3 Å apart. There, at one mean-value k-point, away from Γ, VASP relaxed twelve defect structures with PBEsol, and then, with r²SCAN, the best at each charge that the defect held. A relaxation stops, often at its first step in the second functional, once it is predicted to gain under 4 meV more in the first or 8 meV in the second, and that gain is counted. One that runs out of steps may have up to 50 meV left. The size correction (after Kumagai and Oba) uses a static permittivity of 7.9 to 8.3 by axis.", "Only the nearest neighbours are listed, so longer bonds may be left out.", "The remaining notes are on the crystal's structure and ground state.", "The gap in r²SCAN is typically 20 to 30% too narrow, by our tests.", "With spin–orbit coupling a gap in r²SCAN is usually too narrow, so it needn't be nearer the real one than the gap without."], "caution": "Some of these results are doubtful; see the notes after them.", "values": {"host_band_gap_eV": 2.92, "stable_charges": [1, -1], "transition_levels": [{"charges": "+1/-1", "above_valence_band_eV": 2.29, "below_conduction_band_eV": 0.63}]}, "structure": {"cell": {"a": 3.987, "c": 6.582}, "sites": [["Be", "2b", "1/3", "2/3", 0], ["Te", "2b", "1/3", "2/3", 0.3736]], "relaxed_in": "r²SCAN", "starting_structure": "a calculated one from the Materials Project"}, "ground_state": {"method": "r²SCAN", "program": "our DFT code", "energy_above_hull_meV_per_atom": 6, "magnetic_order": "none"}, "notes_on_the_results": {"notes": ["VASP then ran HSE06 on four of the defect's structures and on the perfect cell, with the atoms held. Those are the states that were stable in r²SCAN or might become so, and the hybrid hasn't tested any other charge. The valence-band top is the perfect cell's highest level, moved by r²SCAN's step from its k-point to the true top, and the gap of 2.9 eV is HSE06's by our DFT code. These values leave out spin–orbit coupling, which narrows the ground state's gap by 0.29 eV.", "As the Fermi level rises through the gap, the defect's charge goes from +1 to −1. (+1/−1) lies 2.29 eV above the valence-band top and 0.63 eV below the conduction-band bottom. It takes more than one electron at once (negative U), and there the charge 0 lies 0.19 eV higher.", "Counting from the valence-band top, the study from r²SCAN's energies, in the same gap, has (+1/−1) at 2.36 eV.", "At a charge of +1, it has 4 Te at 2.58 Å, where Be had 4 Te at 2.45 Å. At a charge of −1, it has 2 Be at 2.58 to 2.72 Å and 3 Te at 2.66 to 2.71 Å, where Be had 4 Te at 2.45 Å (of which 1 Te is now 4.21 Å away), and lies 1.8 Å off the site.", "HSE06 often makes so wide a gap too narrow, by a few tenths of an eV or, in the widest, by over 2 eV, so levels may lie further from one edge or both than is given, and one just inside the true gap may be missed.", "The remaining notes are on the crystal's structure and ground state.", "The crystal lies 6 meV per atom above another structure of this formula, one from the Materials Project in space group F-43m."], "on_the_method": {"known_error": "Twenty donors' levels were 0.13 eV from measured ones on average, but the eight deeper than 0.1 eV were 0.3 off and the worst 1.2."}}, "run_times": {"this_property": ["Our DFT code, r²SCAN single point (4 atoms, 144 k-points): 3 s on 4 vCPUs (AMD EPYC).", "Our DFT code, HSE06 single point (4 atoms, 144 k-points): 9 s on 16 vCPUs (AMD EPYC).", "Our DFT code, r²SCAN single point with band energies (4 atoms, 320 k-points, bands at 4 k-points): 8 s on 4 vCPUs (AMD EPYC).", "Our DFT code, r²SCAN DFPT Γ-point phonons, permittivity and Born charges with their ground state (4 atoms, 144 k-points, 600-point k-mesh for the density and further k-points of its own for the field's response): 31 s on 4 vCPUs (AMD EPYC).", "pydefect, finite-size charge corrections, 18 runs: 2 to 3 s each on 4 vCPUs (AMD EPYC), summing to 42 s.", "Its runs, timed or not, include those on the perfect crystal, and the semilocal search for the defect's structures."]}}